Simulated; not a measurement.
{"formula": "BaBi2Nb2O9", "space_group": "I4/mmm", "property": "relaxed structure and formation energy", "method": {"name": "r²SCAN", "program": "dft", "known_error": "On oxides and halides in our tests, it missed measured formation enthalpies by 0.07 eV per atom and volumes by 1% on average. Its competing phases and elements may have used any of our builds. Put on one zero, their energies agreed within 0.13 meV per atom in nine of ten, but about one magnetic run in fifty ended in another state."}, "notes": ["A learned potential took the relaxation's first steps, and DFT finished it. No distortion of lower symmetry was looked for, except any that an order of spins or orbitals brings, so the crystal may be unstable against one.", "The values with spin–orbit coupling rest on a further run, with no atom moved. All the others leave it out. In our tests on four compounds of Pb, formation energies lay 0.12 eV per atom below measured enthalpies on average without the coupling, and 0.03 below with it.", "The hull is built from a list of measured and predicted phases of these elements, in the same method. Most of those were relaxed by a learned potential and then loosely by DFT, which in a few left the potential's cell as it was.", "In our tests the cohesive energies of 22 transition metals missed by 0.4 eV per atom on average, and a compound carries its elements' errors in proportion.", "Without spin–orbit coupling, which lowers free atoms of Tl, Pb, Bi and Po, the cohesive energy is too high.", "A label such as O1 counts that element's sites, in the structure's order.", "The formation energy is relative to bcc Ba, rhombohedral Bi, bcc Nb and O₂ molecules.", "The gap in r²SCAN is typically 20 to 30% too narrow, by our tests."], "structure": {"cell": {"a": 3.943, "c": 24.663}, "sites": [["Ba", "2a", 0, 0, 0], ["Bi", "4e", 0, 0, 0.2012], ["Nb", "4e", 0, 0, 0.4105], ["O", "2b", 0, 0, 0.5], ["O", "4d", 0, 0.5, 0.25], ["O", "4e", 0, 0, 0.3351], ["O", "8g", 0, 0.5, 0.0822]], "relaxed_in": "r²SCAN", "before_relaxation": {"source": "a calculated one from the Open Quantum Materials Database", "space_group": "I4/mmm", "cell": {"a": 3.96, "c": 24.765}, "sites": [["Ba", "2a", 0, 0, 0], ["Bi", "4e", 0, 0, 0.201], ["Nb", "4e", 0, 0, 0.41], ["O", "2b", 0, 0, 0.5], ["O", "4d", 0, 0.5, 0.25], ["O", "4e", 0, 0, 0.3338], ["O", "8g", 0, 0.5, 0.0824]]}}, "values": {"formation_energy_eV_per_atom": -2.451, "energy_above_hull_meV_per_atom": 21, "cohesive_energy_eV_per_atom": 5.67, "band_gap_eV": 1.9, "gap_is_direct": false, "least_direct_gap_eV": 2.27, "density_g_per_cm3": 7.67, "volume_Å3_per_atom": 13.69, "magnetic_order": "none", "formation_energy_with_spin_orbit_eV_per_atom": -2.383, "band_gap_with_spin_orbit_eV": 1.89, "least_direct_gap_with_spin_orbit_eV": 2.22, "dimensions_of_bonding": 3, "is_polar": false, "nearest_neighbours_Å": {"Nb–O": 1.86, "Bi–O": 2.31, "Ba–O": 2.79}, "neighbours": {"Ba": "12 O (4 at 2.79 and 8 at 2.83 Å) [BaO₁₂ cuboctahedron]", "Bi": "8 O (4 at 2.31 and 4 at 2.93 Å) [1 more O at 3.30 Å]", "Nb": "6 O (1 at 1.86, 4 at 1.98 and 1 at 2.21 Å) [NbO₆ octahedron, uneven bonds, angles 85 to 95°]", "O1": "2 Nb at 2.21 Å (180° apart) and 4 Ba at 2.79 Å", "O2": "4 Bi at 2.31 Å", "O3": "1 Nb at 1.86 Å and 4 Bi at 2.93 Å", "O4": "2 Nb at 1.98 Å (170° apart) and 2 Ba at 2.83 Å"}, "shortest_distances_of_other_pairs_Å": {"Ba–Nb": 3.56, "Bi–Bi": 3.68, "Bi–Nb": 3.92, "Ba–Ba": 3.94, "Nb–Nb": 3.94}, "lowest_mixture_of_other_formulas": [{"formula": "Bi4Nb2O11", "space_group": "P-1", "share_of_atoms": 0.607, "formation_energy_eV_per_atom": -2.01, "structure_is_by_analogy": true}, {"formula": "Ba5Nb4O15", "space_group": "P-3m1", "share_of_atoms": 0.286, "formation_energy_eV_per_atom": -3.21, "structure_is_from": "the Materials Project"}, {"formula": "BaNb2O6", "space_group": "P2_1/c", "share_of_atoms": 0.107, "formation_energy_eV_per_atom": -3.121, "structure_is_from": "the Materials Project"}], "energy_above_that_mixture_meV_per_atom": 20}, "measured": ["Measured: band gap 3.2 eV (powder, UV-visible absorption)."], "notes_on_the_results": {"notes": ["Through its 12 O, Ba shares faces with 4 Ba and 8 Nb, and corners with 4 Ba. Through its 8 O, Bi shares faces with 4 Bi, edges with 4 Bi, and corners with 4 Bi and 4 Nb. Through its 6 O, Nb shares faces with 4 Ba, and corners with 4 Bi and 5 Nb (Nb–O–Nb 170 to 180°).", "The strongest bonds, judged by their lengths, form layers, but the longer bonds between those, of which the shortest is Bi–O at 2.93 Å, add up to enough for the network to count as three-dimensional. They wouldn't if all were about 0.1 Å longer, so calling it three-dimensional says little about how firmly the layers hold.", "The crystal lies 21 meV per atom above another structure of this formula, one from the Materials Project in space group Cmc2_1. That structure has a formation energy of −2.472 eV per atom and 14.3 Å³ per atom, and is listed with 28 atoms in its primitive cell. On its own mesh of k-points, that structure's gap is 2.6 eV in r²SCAN. The Materials Project or the COD lists a sample in that space group.", "No moments survive from a start with parallel spins.", "The band gap is indirect, from the zone-boundary point k = (0.5, 0.5, 0) to the zone-boundary point k = (0, 0, 1). The least direct gap lies at the zone-boundary point k = (0, 0, 1). Here k is in the reciprocal axes of the conventional cell."]}, "run_times": {"relaxation_and_ground_state": ["r²SCAN single point, 2 runs (14 atoms, 49 k-points): 7 s and 12 s (spin-polarised) on 4 vCPUs.", "r²SCAN relaxation, 2 runs (14 atoms): 13 s (49 k-points, 8 steps) and 13 s (200 k-points, 2 steps) on 4 vCPUs (Intel Xeon 6975P-C).", "r²SCAN single point with band energies, 2 runs (14 atoms, 49 k-points): 9 s (bands at 11 k-points) and 13 s (bands at 44 k-points) on 4 vCPUs (AMD EPYC).", "r²SCAN+SOC single point with band energies (14 atoms, 49 k-points, bands at 9 k-points): 7 s on 16 vCPUs (Intel Xeon).", "Together these used 6.3 vCPU-minutes."]}}